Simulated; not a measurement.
{"formula": "Cs3LiTi7O16", "space_group": "P1", "property": "point defect", "of": {"defect": "Mg on Li's site"}, "method": {"name": "r²SCAN supercell at one k-point, searched from several starting structures in PBEsol, corrected for its size, and set against HSE06's band edges", "program": "VASP 6.6.1, with our DFT code for the band edges and the permittivity, and pydefect 0.10.1 for the correction"}, "notes": ["Charges from +1 to −1 were calculated, in a supercell of 81 atoms whose images lie 10.3 Å apart. There, at one mean-value k-point, away from Γ, VASP relaxed ten defect structures with PBEsol, and then, with r²SCAN, the best at each charge that the defect held. A relaxation stops, often at its first step in the second functional, once it is predicted to gain under 4 meV more in the first or 8 meV in the second, and that gain is counted. One that runs out of steps may have up to 50 meV left. The size correction (after Kumagai and Oba) uses a static permittivity of 9 to 55 by axis.", "O₂ is taken as no richer than at 1000 K and 1 bar, and all else is at 0 K.", "Only the nearest neighbours are listed, so longer bonds may be left out. In such a compound of Ti, HSE06's gap may be too wide as well as too narrow, and the levels' depths err with it. The edges' error also passes into the formation energies of charged states, and of those with a shallow or localised carrier.", "The remaining notes are on the crystal's structure and ground state.", "In a wide-gap oxide of Ti, V, Nb, Ta, Mo or W, the gap in r²SCAN is typically 0 to 15% below the measured edge of absorption, by our tests."], "caution": "Some of these results are doubtful; see the notes after them.", "structure": {"cell": {"a": 7.06, "b": 7.089, "c": 8.819, "alpha": 103.73, "beta": 89.93, "gamma": 114.7}, "sites": [["Cs", "1a", 0, 0, 0], ["Cs", "1a", 0.311, 0.6888, 1.0077], ["Cs", "1a", 0.6946, 0.318, 1.0157], ["Li", "1a", 0.0445, 0.6405, 0.3747], ["Ti", "1a", -0.0431, 0.3567, 0.6179], ["Ti", "1a", 0.2035, 0.0981, 0.6194], ["Ti", "1a", 0.285, 0.3971, 0.3735], ["Ti", "1a", 0.449, 0.8498, 0.6183], ["Ti", "1a", 0.5464, 0.145, 0.3906], ["Ti", "1a", 0.7107, 0.6037, 0.6191], ["Ti", "1a", 0.803, 0.8811, 0.3741], ["O", "1a", 0.0545, 0.1639, 0.4429], ["O", "1a", 0.1521, 0.4391, 0.2325], ["O", "1a", 0.0967, 0.272, 0.752], ["O", "1a", 0.2063, 0.5736, 0.5653], ["O", "1a", 0.3134, 0.9241, 0.4522], ["O", "1a", 0.3347, 1.0096, 0.7559], ["O", "1a", 0.3989, 0.2137, 0.2563], ["O", "1a", 0.4502, 0.3349, 0.5756], ["O", "1a", 0.5532, 0.6628, 0.4389], ["O", "1a", 0.6023, 0.7772, 0.7509], ["O", "1a", 0.6567, 0.9834, 0.2566], ["O", "1a", 0.6967, 0.0887, 0.5751], ["O", "1a", 0.7976, 0.4111, 0.4523], ["O", "1a", 0.8911, 0.7357, 0.233], ["O", "1a", 0.8667, 0.5418, 0.7556], ["O", "1a", 0.9388, 0.8413, 0.565]], "relaxed_in": "r²SCAN", "starting_structure": "a guess, made by putting other elements into another crystal's structure, and relaxing or resizing it with learned potentials"}, "values": {"host_band_gap_eV": 4.56, "stable_charges": [1], "further_charges_may_be_stable": true, "transition_levels": [], "formation_energy_with_fermi_level_at_valence_band_top_eV": {"+1": -4.6}, "formation_energy_with_fermi_level_in_mid_gap_eV": -2.32, "growth_for_these_energies": {"favours_the_defect": "most", "chemical_potentials_from_elements_at_0_K_eV": {"Mg": -1.5, "Li": -1.5}, "in_equilibrium_with": ["solid Cs₂Ti₄O₉ from the Materials Project", "solid Ti₂O₃ from the Materials Project", "solid Cs₂Ti₂O₅ (structure by analogy)", "solid MgTiO₃ from the Materials Project"]}}, "ground_state": {"method": "r²SCAN", "program": "our DFT code", "energy_above_hull_meV_per_atom": 0, "magnetic_order": "none"}, "notes_on_the_results": {"notes": ["Aligned by the mean electrostatic potential, HSE06's valence-band top lies 0.68 eV below r²SCAN's, and its conduction-band bottom 0.56 eV above r²SCAN's, whose gap is 3.32 eV with the supercell's settings. Unless it is said below, a deep level stays put while those edges move, so its depth changes by that edge's shift.", "It isn't known whether the defect can turn negative.", "At a charge of +1, it has 6 O at 2.02 to 2.18 Å, where Li had 6 O at 2.05 to 2.28 Å. At a charge of 0 the defect has the localised electron. 73% of its orbital is on one Ti, with 6% on another Ti nearby. The first Ti's 6 bonds to O, of 1.87 to 2.12 Å, lengthen by between 0.00 and 0.10 Å.", "The following capture's numbers are only for information, and aren't settled, since the energy of one of its two charges isn't. At a charge of 0 the defect can capture a hole from the valence-band top, which frees 3.96 eV. The atoms then move, by 1.2 amu^½ Å in mass-weighted distance, and give 0.77 eV to phonons, so the emission peaks at 3.18 eV. Of that relaxation, 0.33 eV is the correction for the cell's size, mostly for the ions' polarisation beyond it. The motion and its forces are only those within the cell. By the forces that set off that motion, the phonons' mean energy is 86 meV, and so the Huang–Rhys factor is 9.0. That makes the band 0.61 eV wide at half its height in the cold, and 0.63 eV at 300 K. The two states' parabolas cross 3.3 eV up, which is the classical barrier to capture without light. Any error in HSE06's gap passes into these energies.", "At a charge of −1 the extra electrons spread widely from each of the search's usual starting structures that settled in PBEsol, whose conduction band lies too low. So four distorted starting structures were relaxed again at a k-point where that band lies 0.06 eV higher. None gave a settled structure with those electrons localised in the gap. A DX centre isn't ruled out.", "An electron traps itself beside it by 0.60 eV, and in the perfect crystal by 0.56 eV, so the defect hardly binds it, and the energy and levels at a charge of 0 aren't counted.", "These numbers aren't settled, and are only for information. With the Fermi level at the valence-band top, the formation energy came out at −0.64 eV at a charge of 0. A localised carrier's energy is from an orbital of the distorted cell without it, and moves with its band edge from r²SCAN to HSE06. Counted from the valence-band top, the runs put the level (+1/0) at 3.96 eV.", "The remaining notes are on the crystal's structure and ground state.", "The crystal's relaxation moved far from the starting structure."], "on_the_method": {"known_error": "Twenty donors' levels were 0.15 eV from measured ones on average, but the seven deeper than 0.1 eV were 0.4 off and the worst 1.4; formation energies were 0.5 eV off for Schottky and Frenkel pairs, nearly all in halides, and a like calculation of neutral oxygen vacancies was 0.8 eV off."}}, "run_times": {"this_property": ["Our DFT code, r²SCAN single point (27 atoms, 24 k-points): 28 s on 4 vCPUs (Intel Xeon).", "Our DFT code, HSE06 single point with band energies (27 atoms, 18 k-points, bands at 4 k-points): 3.1 min on 16 vCPUs (Intel Xeon).", "Our DFT code, r²SCAN single point with band energies (27 atoms, 48 k-points, bands at 4 k-points): 10 s on 16 vCPUs (AMD EPYC).", "Our DFT code, r²SCAN DFPT Γ-point phonons, permittivity and Born charges with their ground state (27 atoms, 24 k-points, further k-points of its own for the field's response): 76 s on 16 vCPUs (AMD EPYC).", "pydefect, finite-size charge corrections, 16 runs: 2 to 6 s each on 4 vCPUs, summing to 57 s.", "Its runs, timed or not, include those on the perfect crystal, and any on an element, but not those behind its hull of competing phases."]}}